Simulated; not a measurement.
{"formula": "Mg5Nb3N8", "space_group": "R-3m", "property": "electric field gradients and quadrupole couplings", "method": {"name": "r²SCAN", "program": "dft", "known_error": "In our tests on 74 crystals, 83 quadrupole couplings of various elements lay typically 10% from the measured ones, and within 25% four times in five, though small ones can be far off."}, "notes": ["The gradients are for atoms at rest. Vzz is the tensor's principal value of largest size. A coupling is the size of eQVzz/h, for the isotope's tabulated quadrupole moment Q (Stone, IAEA, INDC(NDS)-0833, 2021). A site's number counts its element's sites in the structure's order."], "caution": "Some of these results are doubtful; see the notes after them.", "structure": {"cell": {"a": 6.163, "c": 15.16}, "sites": [["Mg", "3a", 0, 0, 0], ["Mg", "3b", 0, 0, 0.5], ["Mg", "9d", 0.5, 0, 0.5], ["Nb", "9e", 0.5, 0, 0], ["N", "6c", 0, 0, 0.2531], ["N", "18h", 0.1616, 0.8384, 0.5882]], "relaxed_in": "r²SCAN", "starting_structure": "a calculated one from the Alexandria database"}, "values": {"sites": {"Mg1": {"Vzz_1e21_V_per_m2": -0.06, "asymmetry": 0.0, "isotope": "25Mg", "quadrupole_coupling_size_MHz": 0.267, "highest_NQR_line_MHz": 0.08}, "Mg2": {"Vzz_1e21_V_per_m2": -0.03}, "Mg3": {"Vzz_1e21_V_per_m2": -0.04, "asymmetry": 0.99, "isotope": "25Mg", "quadrupole_coupling_size_MHz": 0.214, "highest_NQR_line_MHz": 0.057}, "Nb": {"Vzz_1e21_V_per_m2": 4.13, "asymmetry": 0.09, "Vzz_axis": "towards a neighbouring N", "isotope": "93Nb", "quadrupole_coupling_size_MHz": 31.9, "highest_NQR_line_MHz": 5.32}, "N1": {"Vzz_1e21_V_per_m2": -0.16, "asymmetry": 0.0, "isotope": "14N", "quadrupole_coupling_size_MHz": 0.08, "highest_NQR_line_MHz": 0.06}, "N2": {"Vzz_1e21_V_per_m2": -0.57, "asymmetry": 0.09, "isotope": "14N", "quadrupole_coupling_size_MHz": 0.281, "highest_NQR_line_MHz": 0.217}}}, "ground_state": {"method": "r²SCAN", "program": "dft", "energy_above_hull_meV_per_atom": 43, "magnetic_order": "none"}, "notes_on_the_results": {"notes": ["Among the atoms of Nb, Vzz lies along 3 different directions.", "By Löwdin's projections, Nb's d orbitals hold 3.59 electrons, and dxy + dx²−y² − (dxz + dyz)/2 − dz² is 0.00, with z along the axis of Vzz. These counts move charge from anions to cations, so they compare only between sites with like neighbours, and to about 0.03 electron. A positive imbalance makes Vzz more positive, but uneven p orbitals, which aren't counted, often outweigh it.", "At Mg1, Mg2, Mg3, N1 and N2, a coarser mesh of k-points may change the gradient by up to a quarter, or by 0.04 × 10²¹ V/m² where it is small.", "At Mg2 the asymmetry comes out as 0.00, and 25Mg's coupling and highest NQR line as 0.145 and 0.044 MHz. Only Vzz is given as a value, and it shows only that the gradient is near zero, since in a metal so small a one may be mostly the k-mesh's noise.", "Where the asymmetry is near 1, Vzz's sign and axis say little."]}, "run_times": {"this_property": ["r²SCAN single point with electric field gradients (16 atoms, 11×11×11 k-mesh): 11 s on 16 vCPUs (AMD EPYC).", "r²SCAN single point with electric field gradients (16 atoms, 8×8×8 k-mesh): 14 s on 4 vCPUs (AMD EPYC).", "r²SCAN single point (16 atoms, 8×8×8 k-mesh): 23 s on 4 vCPUs (AMD EPYC).", "Together these used 5.4 vCPU-minutes."]}}